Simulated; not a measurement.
{"formula": "Na2MoBr6", "space_group": "R-3", "property": "effective masses", "method": {"name": "r²SCAN+U+rVV10 without spin–orbit coupling or phonons, as the bare bands' conductivity masses, averaged over each edge's carriers at 300 K", "program": "The DFT code and BoltzTraP2 26.3.1", "known_error": "We have no test on magnets, whose masses depend strongly on the functional and the U."}, "notes": ["A carrier's mass is the harmonic mean over directions.", "The distance to the next band is the least at one k-point, among the states within 0.1 eV of the edge.", "A density-of-states mass is that of one band with both spins which would hold as many carriers.", "The moments are held in their order, which a real crystal may have lost at 300 K. Another order, even of nearly the same energy, can halve or double a heavy mass.", "These masses can depend strongly on the U, and with the same U two codes differed by a quarter in one of our tests. Real carriers in such a crystal may hop as small polarons, which are left out.", "Coordinates of k are in the reciprocal axes of the conventional cell.", "The remaining notes are on the crystal's structure and ground state.", "r²SCAN+U+rVV10 can choose the wrong magnetic order, or give one to a crystal that really has none."], "caution": "The crystal's structure or ground state is in some doubt; see the notes after the results.", "structure": {"cell": {"a": 7.049, "c": 17.986}, "sites": [["Na", "6c", 0, 0, 0.3194], ["Mo", "3a", 0, 0, 0], ["Br", "18f", 0.0255, 0.3078, 0.0833]], "relaxed_in": "r²SCAN+U+rVV10 (U = 2.7 eV on Mo)", "starting_structure": "a calculated one, made by putting other elements into a structure from the Materials Project or the Crystallography Open Database and relaxing it with the learned potential PET-OMat"}, "values": {"electron_mass_mₑ": 1.6, "electron_masses_by_direction_mₑ": {"in the ab plane": 1.6, "along c": 1.7}, "electron_density_of_states_mass_mₑ": 0.9, "effective_density_of_conduction_states_at_300_K_per_cm3": 2.1e+19, "conduction_bottom_at": "Γ", "distance_to_the_next_conduction_band_of_its_spin_eV": 2.57, "distance_to_the_conduction_bottom_of_the_other_spin_eV": 1.57, "hole_mass_mₑ": 2.4, "hole_masses_by_direction_mₑ": {"in the ab plane": 2.7, "along c": 2.0}, "hole_density_of_states_mass_mₑ": 4.6, "effective_density_of_valence_states_at_300_K_per_cm3": 2.5e+20, "valence_top_at": "near k = (0.02, 0.51, 0.15)", "distance_to_the_next_valence_band_of_its_spin_eV": 0.08, "distance_to_the_valence_top_of_the_other_spin_eV": 0.18}, "ground_state": {"method": "r²SCAN+U+rVV10", "program": "dft", "energy_above_hull_meV_per_atom": 49, "magnetic_order": "ferromagnetic"}, "notes_on_the_results": {"notes": ["The remaining notes are on the crystal's structure and ground state.", "Another structure of this formula, one from Alexandria in space group P2_1/c, lies 13 meV per atom below the crystal.", "The gap in r²SCAN+U+rVV10 may be too narrow, but a U on Mo or W can also open a gap in a crystal that is really a metal."]}, "run_times": {"this_property": ["r²SCAN+U+rVV10 single point with band energies, 7 runs (9 atoms, 256 k-points, spin-polarised): from 10 s (bands at 27 k-points) to 27 s (bands at 320 k-points) on 16 vCPUs (Intel Xeon), summing to 2.0 min.", "BoltzTraP2, band interpolation and Boltzmann transport (9 atoms, 9 bands, 581 irreducible k-points): 19 s on 4 vCPUs (AMD EPYC).", "Together these used 33 vCPU-minutes."]}}